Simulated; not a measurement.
{"formula": "SrHfO3", "space_group": "Pnma", "property": "electric field gradients and quadrupole couplings", "method": {"name": "r²SCAN", "program": "dft", "known_error": "In our tests on 74 crystals, 83 quadrupole couplings of various elements lay typically 10% from the measured ones, and within 25% four times in five, though small ones can be far off."}, "notes": ["The gradients are for atoms at rest. Vzz is the tensor's principal value of largest size. A coupling is the size of eQVzz/h, for the isotope's tabulated quadrupole moment Q (Stone, IAEA, INDC(NDS)-0833, 2021). A site's number counts its element's sites in the structure's order.", "Spin–orbit coupling is left out, which can move the gradients at and beside Hf. In our tests it moved some heavy elements' by next to nothing, and Bi's in Bi₂Se₃ by over half.", "The remaining notes are on the crystal's structure and ground state.", "The gap in r²SCAN is typically 20 to 30% too narrow, by our tests.", "With spin–orbit coupling a gap in r²SCAN is usually too narrow, so it needn't be nearer the real one than the gap without."], "values": {"sites": {"Sr": {"Vzz_1e21_V_per_m2": -4.41, "asymmetry": 0.49, "isotope": "87Sr", "quadrupole_coupling_size_MHz": 32.5, "highest_NQR_line_MHz": 5.31}, "Hf": {"Vzz_1e21_V_per_m2": 2.52, "asymmetry": 0.43, "isotope": "177Hf", "quadrupole_coupling_size_MHz": 205, "highest_NQR_line_MHz": 43.1}, "O1": {"Vzz_1e21_V_per_m2": 0.61, "asymmetry": 0.45, "Vzz_axis": "at 89° to its shortest bond (to Hf)", "isotope": "17O", "quadrupole_coupling_size_MHz": 0.379, "highest_NQR_line_MHz": 0.11}, "O2": {"Vzz_1e21_V_per_m2": 0.82, "asymmetry": 0.35, "Vzz_axis": "at 82° to its shortest bond (to Hf)", "isotope": "17O", "quadrupole_coupling_size_MHz": 0.51, "highest_NQR_line_MHz": 0.15}}}, "structure": {"cell": {"a": 5.798, "b": 8.164, "c": 5.769}, "sites": [["Sr", "4c", 0.0264, 0.25, 0.4943], ["Hf", "4a", 0, 0, 0], ["O", "4c", 0.4848, 0.25, 0.5696], ["O", "8d", 0.2178, 0.5365, 0.7176]], "relaxed_in": "r²SCAN", "starting_structure": "a calculated one from the Materials Project"}, "ground_state": {"method": "r²SCAN", "program": "dft", "energy_above_hull_meV_per_atom": 0, "magnetic_order": "none"}, "notes_on_the_results": {"notes": ["By Löwdin's projections, O1's p orbital along the axis of Vzz holds 1.67 electrons, and the two across it 1.67 each on average; O2's p orbital along the axis of Vzz holds 1.67 electrons, and the two across it 1.67 each on average. These counts move charge from anions to cations, so they compare only between sites with like neighbours, and to about 0.03 electron. So small an imbalance says little about the gradient."]}, "run_times": {"this_property": ["r²SCAN single point with electric field gradients (20 atoms, 150 k-points): 35 s on 4 vCPUs (Intel Xeon).", "r²SCAN single point (20 atoms, 150 k-points): 32 s on 4 vCPUs (AMD EPYC).", "Together these used 4.5 vCPU-minutes."]}}